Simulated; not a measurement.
{"formula": "Ru3(CO)6Cl6·8H2O", "space_group": "P-1", "property": "effective masses", "method": {"name": "r²SCAN+rVV10 without spin–orbit coupling or phonons, as the bare bands' conductivity masses, averaged over each edge's carriers at 300 K", "program": "The DFT code and BoltzTraP2 26.3.1"}, "notes": ["A carrier's mass is the harmonic mean over directions.", "The distance to the next band is the least at one k-point, among the states within 0.1 eV of the edge.", "A density-of-states mass gives the effective density of states at 300 K, and can lie under the conductivity mass where a band isn't parabolic.", "Values are capped at 50 mₑ. A heavier mass is only rough, and the interpolation's noise can make it far too light.", "Coordinates of k are in the reciprocal axes of the conventional cell."], "caution": "Some of these results are doubtful; see the notes after them.", "structure": {"cell": {"a": 6.123, "b": 6.997, "c": 14.688, "alpha": 89.56, "beta": 99.67, "gamma": 116.13}, "sites": [["Ru", "1a", 0, 0, 0], ["Ru", "2i", 0.2504, 0.3793, 0.6727], ["H", "2i", 0.057, 0.031, 0.1812], ["H", "2i", 0.0946, 0.499, 0.1227], ["H", "2i", 0.2772, 0.3492, 0.9236], ["H", "2i", 0.2295, 0.7467, 0.0172], ["H", "2i", 0.2923, 0.4041, 0.0274], ["H", "2i", 0.3298, 0.8946, 0.9351], ["H", "2i", 0.322, 0.164, 0.1608], ["H", "2i", 0.3727, 0.6594, 0.1471], ["C", "2i", 0.097, 0.7888, 0.3406], ["C", "2i", 0.2153, 0.5955, 0.6046], ["C", "2i", 0.2655, 0.24, 0.5669], ["O", "2i", 0.1703, 0.0326, 0.1413], ["O", "2i", 0.1915, 0.7235, 0.5617], ["O", "2i", 0.2405, 0.5766, 0.0952], ["O", "2i", 0.1933, 0.8319, 0.9678], ["O", "2i", 0.2938, 0.2962, 0.9849], ["O", "2i", 0.3032, 0.8978, 0.3509], ["O", "2i", 0.2825, 0.1592, 0.5034], ["Cl", "2i", 0.2721, 0.567, 0.8155], ["Cl", "2i", 0.2959, 0.1019, 0.766], ["Cl", "2i", 0.3039, 0.4199, 0.3078]], "relaxed_in": "r²SCAN+rVV10", "starting_structure": "a measured one from the Crystallography Open Database"}, "values": {"electron_mass_mₑ": 12, "electron_masses_by_direction_mₑ": {"at 3° from a": 5.0, "at 3° from the normal to the ac plane": 24, "at 6° from the normal to the ab plane": "over 50"}, "electron_density_of_states_mass_mₑ": 11, "effective_density_of_conduction_states_at_300_K_per_cm3": 8.6e+20, "conduction_bottom_at": "near k = (−0.05, 0.32, 0.35)", "distance_to_the_next_conduction_band_eV": 0.0, "hole_mass_mₑ": "over 50", "hole_masses_by_direction_mₑ": {"at 11° from the normal to the bc plane": "over 50", "at 3° from b": "over 50", "normal to the ab plane": "over 50"}, "hole_density_of_states_mass_mₑ": 18, "effective_density_of_valence_states_at_300_K_per_cm3": 1.9e+21, "valence_top_at": "zone-boundary point k = (−0.5, 0.5, 0.5)", "distance_to_the_next_valence_band_eV": 0.16}, "ground_state": {"method": "r²SCAN+rVV10", "program": "dft", "energy_above_hull_meV_per_atom": 42, "magnetic_order": "none"}, "notes_on_the_results": {"notes": ["Electrons, whose edge lies at a point near k = (−0.05, 0.32, 0.35): 5.00 mₑ at 3° from a, 24.2 at 3° from the normal to the ac plane and 85 at 6° from the normal to the ab plane, with a harmonic mean of 11.9. Their density-of-states mass, with all bands and valleys, is 10.5 mₑ. At the edge's own wavevector, the next band lies 0.06 eV higher. Among the states within 0.1 eV of the edge, that vertical distance falls to zero.", "Holes, whose edge lies at the zone-boundary point k = (−0.5, 0.5, 0.5): 84 mₑ at 11° from the normal to the bc plane, 210 at 3° from b and over 100000 normal to the ab plane, with a harmonic mean of 180. Their density-of-states mass, with all bands and valleys, is 17.6 mₑ. At the edge's own wavevector, the next band lies 0.21 eV lower. Among the states within 0.1 eV of the edge, that vertical distance falls to about 0.16 eV.", "The gap of these bands, 0.94 eV, is well under HSE06's with spin–orbit coupling, 2.38, so their edges may be other states than the real ones, or have other shapes.", "The remaining notes are on the crystal's structure and ground state.", "Its volume ends 6% smaller than in the measured structure from which it began. The calculation leaves out thermal and zero-point expansion.", "In our tests on crystals of molecules, so narrow a gap in r²SCAN+rVV10 was typically 25 to 40% narrower than HSE06's."], "on_the_method": {"known_error": "We have no test on crystals of molecules or on bands as narrow as its electrons' and holes', whose masses depend strongly on the functional, and whose real carriers often hop as small polarons."}}, "run_times": {"this_property": ["r²SCAN+rVV10 single point with band energies, 5 runs (45 atoms, 50 k-points): from 14 s (bands at 58 k-points) to 93 s (bands at 320 k-points) on 16 vCPUs, summing to 4.4 min.", "BoltzTraP2, band interpolation and Boltzmann transport (45 atoms, 7 bands, 226 irreducible k-points): 4 s on 4 vCPUs (AMD EPYC).", "Together these used 70 vCPU-minutes."]}}